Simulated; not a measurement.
{"material": "Hf0.25Zr0.75O2, stress-free", "series": ["Fluorite oxides, in a cell of 32 formula units, stress-free: the host changes"], "method": "Plane-wave PAW DFT in our DFT code, with static nuclei, in a neutral periodic cell of 32 formula units, Zr24Hf8O64. Structures were searched with the learned potential PET-MAD, which also proposed the steps, and relaxed on r²SCAN+rVV10's forces at the k-point (¼, ¼, ¼). Values in r²SCAN, PBEsol and LDA are each relaxed again in that functional, on its own lattice, and HSE06's are single points on the r²SCAN+rVV10 structures. Energies, gaps and charges are taken on four k-points that include Γ, after a search for lower electronic states, which also tries spin in the main method, and in the others if the gap is narrow. A gap is between the last filled and the first empty level there, a defect's included. The smooth cutoff is centred at 570 eV, or 510 eV in HSE06. The cell's edges are free and its angles held, but for the monoclinic phase's own. The polar phase's long axis is a, its polar and spacer layers alternate along b, and its polar axis is c. Space groups are those of the pure oxides. Each phase was tested for a plateau by relaxing its atoms further, towards 0.001 eV/Å, and then its cell if they moved, and any fall of over 0.5 meV per formula unit was kept. The cations are in one fixed quasi-random arrangement. Coordinations are Hoppe's effective ones, with their weighted bond lengths. Two cells' levels are lined up by the mean electrostatic potential at their O atoms. There is no vibrational, surface or interface energy.", "known_errors": ["The checks against measurements give mean differences, for r²SCAN+rVV10 unless another method is named. Our marks were set beforehand. A value's is in brackets, and changes between compositions or stresses have to be within 50% of their size, with 80% going the right way.", "The polar phase's lattice constants, against measured ones of HfO2 with Ce, Y or Zr and of ZrO2: 0.6% off on 16 values (mark 1%). This met our marks.", "The HSE06 gap, against a film of Hf0.5Zr0.5O2: 6% too high on 1 value (mark 10%). This met our marks.", "The tetragonal phase's energy over the monoclinic's at 0 K, against the heats of that change in hot HfO2 and ZrO2: 28% too high on 2 values (mark 30%); the change is 98% off. This missed our marks.", "Whether the dopants with which one lab found a high remanent polarisation (Y, La, Sr, Ba, Nd, Sm and Er) favour polar over monoclinic HfO2, at 6.25%, more than those with a low one (Al, Ga, In, Mg, Co and Ni): 42 of 42 pairs go the right way. This met our marks. The order within either group wasn't tested.", "Which way HfO2's phases move with more Y, Sr, Ba, Mg or Ce, against experiment: 5 of 6 go the right way. This met our marks. The wrong one is Mg's.", "Other dopants weren't checked, nor the effects of vacancies or strain.", "VASP's r²SCAN+rVV10 differs by 6% on 23 energies (of 36 meV per formula unit on average).", "In undoped crystals, on 33 energies (of 47 meV per formula unit on average), the differences from the RPA are 6% for r²SCAN+rVV10, 33% for r²SCAN, 13% for PBEsol, 35% for LDA and 50% for HSE06.", "A doped cell's stress-free phases are searched twice, the second time harder. So a lower form may remain.", "Another quasi-random arrangement of the dopants changed 84 energies between phases by 24% on average, and 28 meV per formula unit at most."], "doubts": ["Some of these results are doubtful; see the notes after them."], "energy_over_the_polar_phase_meV_per_formula_unit": {"monoclinic (P2₁/c)": {"r²SCAN+rVV10": -36.4, "r²SCAN": -52.9, "PBEsol": -54.5, "LDA": -41.7, "HSE06": -63.9, "methods_agree_on_the_sign": "yes"}, "antipolar orthorhombic (Pbca)": {"r²SCAN+rVV10": -15.3, "r²SCAN": -11.5, "PBEsol": -12.6, "LDA": -14.5, "HSE06": -9.0, "methods_agree_on_the_sign": "yes"}, "tetragonal (P4₂/nmc)": {"r²SCAN+rVV10": 40.3, "r²SCAN": 43.3, "PBEsol": 38.2, "LDA": 24.6, "HSE06": 42.8, "methods_agree_on_the_sign": "yes"}, "non-polar orthorhombic (Pbcn)": {"r²SCAN+rVV10": 98.7, "r²SCAN": 59.0, "PBEsol": 96.2, "HSE06": 31.9, "methods_agree_on_the_sign": "yes among these, but there is no value in LDA"}}, "lowest_of_these": {"r²SCAN+rVV10": "monoclinic", "r²SCAN": "monoclinic", "PBEsol": "monoclinic", "LDA": "monoclinic", "HSE06": "monoclinic"}, "phases": {"polar orthorhombic (Pca2₁)": {"search": "PET-MAD relaxed 1 start, of which 1 kept this phase, and r²SCAN+rVV10 refined 1.", "r²SCAN+rVV10": {"a_b_c_A": [5.26, 5.05, 5.073], "volume_per_cation_site_A3": 33.69, "by_element": {"Hf": {"coordination": 6.8, "bond_A": 2.134, "bader_charge_e": 2.73}, "Zr": {"coordination": 6.8, "bond_A": 2.146, "bader_charge_e": 2.69}, "O": {"coordination": 3.4, "bond_A": 2.142, "bader_charge_e": -1.35}}, "mean_anion_shifts_from_fluorite_A": {"tetragonal_along_a": 0.356, "polar_along_c": 0.288, "antipolar_along_c": 0.282}}, "r²SCAN": {"a_b_c_A": [5.276, 5.061, 5.088]}, "PBEsol": {"a_b_c_A": [5.25, 5.042, 5.063]}, "LDA": {"a_b_c_A": [5.206, 5.007, 5.022]}, "gap_eV": {"r²SCAN+rVV10": 4.49, "r²SCAN": 4.48, "PBEsol": 3.95, "LDA": 3.97, "HSE06": 5.62}}, "monoclinic (P2₁/c)": {"search": "PET-MAD relaxed 1 start, of which 1 kept this phase, and r²SCAN+rVV10 refined 1.", "r²SCAN+rVV10": {"a_b_c_A": [5.282, 5.118, 5.22], "angles_deg": [90.0, 90.0, 99.2], "volume_per_cation_site_A3": 34.83, "by_element": {"Hf": {"coordination": 6.8, "bond_A": 2.13, "bader_charge_e": 2.72}, "Zr": {"coordination": 6.7, "bond_A": 2.141, "bader_charge_e": 2.68}, "O": {"coordination": 3.4, "bond_A": 2.139, "bader_charge_e": -1.35}}}, "r²SCAN": {"a_b_c_A": [5.326, 5.146, 5.21], "angles_deg": [90.0, 90.0, 99.5]}, "PBEsol": {"a_b_c_A": [5.289, 5.12, 5.202], "angles_deg": [90.0, 90.0, 99.6]}, "LDA": {"a_b_c_A": [5.234, 5.076, 5.171], "angles_deg": [90.0, 90.0, 99.5]}, "gap_eV": {"r²SCAN+rVV10": 4.22, "r²SCAN": 4.22, "PBEsol": 3.65, "LDA": 3.66, "HSE06": 5.3}, "last_filled_and_first_empty_levels'_shifts_from_the_polar_phase_eV": {"HSE06": [0.01, -0.3]}}, "antipolar orthorhombic (Pbca)": {"search": "PET-MAD relaxed 1 start, of which 1 kept this phase, and r²SCAN+rVV10 refined 1.", "r²SCAN+rVV10": {"a_b_c_A": [5.25, 5.022, 5.075], "volume_per_cation_site_A3": 33.45, "by_element": {"Hf": {"coordination": 6.9, "bond_A": 2.137, "bader_charge_e": 2.73}, "Zr": {"coordination": 6.8, "bond_A": 2.149, "bader_charge_e": 2.69}, "O": {"coordination": 3.5, "bond_A": 2.144, "bader_charge_e": -1.35}}}, "r²SCAN": {"a_b_c_A": [5.26, 5.035, 5.089]}, "PBEsol": {"a_b_c_A": [5.241, 5.014, 5.065]}, "LDA": {"a_b_c_A": [5.202, 4.977, 5.023]}, "gap_eV": {"r²SCAN+rVV10": 4.42, "r²SCAN": 4.4, "PBEsol": 3.87, "LDA": 3.9, "HSE06": 5.55}, "last_filled_and_first_empty_levels'_shifts_from_the_polar_phase_eV": {"HSE06": [-0.13, -0.19]}}, "tetragonal (P4₂/nmc)": {"search": "PET-MAD relaxed 1 start, of which 1 kept this phase, and r²SCAN+rVV10 refined 1.", "r²SCAN+rVV10": {"a_b_c_A": [5.195, 5.073, 5.073], "volume_per_cation_site_A3": 33.42, "by_element": {"Hf": {"coordination": 6.6, "bond_A": 2.143, "bader_charge_e": 2.74}, "Zr": {"coordination": 6.7, "bond_A": 2.155, "bader_charge_e": 2.7}, "O": {"coordination": 3.3, "bond_A": 2.152, "bader_charge_e": -1.35}}}, "r²SCAN": {"a_b_c_A": [5.22, 5.084, 5.084]}, "PBEsol": {"a_b_c_A": [5.176, 5.063, 5.063]}, "LDA": {"a_b_c_A": [5.109, 5.024, 5.024]}, "gap_eV": {"r²SCAN+rVV10": 4.7, "r²SCAN": 4.71, "PBEsol": 4.11, "LDA": 4.05, "HSE06": 5.82}, "last_filled_and_first_empty_levels'_shifts_from_the_polar_phase_eV": {"HSE06": [-0.21, -0.01]}}, "non-polar orthorhombic (Pbcn)": {"search": "PET-MAD relaxed 1 start, of which 1 kept this phase, and r²SCAN+rVV10 refined 1.", "r²SCAN+rVV10": {"a_b_c_A": [5.673, 4.981, 5.201], "volume_per_cation_site_A3": 36.74, "by_element": {"Hf": {"coordination": 5.8, "bond_A": 2.081, "bader_charge_e": 2.74}, "Zr": {"coordination": 5.8, "bond_A": 2.096, "bader_charge_e": 2.7}, "O": {"coordination": 2.9, "bond_A": 2.092, "bader_charge_e": -1.36}}}, "r²SCAN": {"a_b_c_A": [5.727, 4.968, 5.229]}, "PBEsol": {"a_b_c_A": [5.683, 4.966, 5.197]}, "gap_eV": {"r²SCAN+rVV10": 5.11, "r²SCAN": 5.04, "PBEsol": 4.53, "HSE06": 6.25}, "last_filled_and_first_empty_levels'_shifts_from_the_polar_phase_eV": {"HSE06": [-0.4, 0.23]}}}, "r²SCAN+rVV10_structure_of_the_polar_phase": {"cell_A": [[10.521, 0.0, 0.0], [0.0, 10.101, 0.0], [0.0, 0.0, 10.146]], "fractional_positions": {"Hf": "0.0162 0.0094 0.9998; 0.9837 0.2406 0.7502; 0.2659 0.7409 0.5004; 0.4841 0.2411 0.2497; 0.4842 0.2415 0.7506; 0.5165 0.5082 0.0007; 0.7340 0.0097 0.7501; 0.7661 0.2408 0.9997", "Zr": "0.0153 0.0085 0.5000; 0.9845 0.2411 0.2495; 0.0150 0.5083 0.9997; 0.0154 0.5086 0.5006; 0.9849 0.7414 0.2501; 0.9842 0.7424 0.7505; 0.2344 0.0080 0.2500; 0.2343 0.0088 0.7497; 0.2659 0.2420 0.9998; 0.2656 0.2416 0.4999; 0.2350 0.5085 0.2499; 0.2346 0.5084 0.7500; 0.2655 0.7413 0.9996; 0.5156 0.0094 0.9992; 0.5152 0.0087 0.4999; 0.5154 0.5080 0.5001; 0.4846 0.7411 0.2499; 0.4849 0.7415 0.7500; 0.7341 0.0089 0.2494; 0.7652 0.2413 0.5001; 0.7345 0.5079 0.2496; 0.7344 0.5077 0.7509; 0.7656 0.7424 0.0001; 0.7654 0.7417 0.5004", "O": "0.1334 0.1435 0.1248; 0.1163 0.1439 0.3754; 0.1329 0.1455 0.6260; 0.1152 0.1449 0.8753; 0.0660 0.4101 0.1813; 0.1841 0.4105 0.4317; 0.0663 0.4095 0.6823; 0.1841 0.4108 0.9321; 0.1339 0.6441 0.1257; 0.1169 0.6449 0.3764; 0.1343 0.6450 0.6254; 0.1163 0.6445 0.8757; 0.0650 0.9109 0.1798; 0.1837 0.9093 0.4314; 0.0660 0.9111 0.6815; 0.1836 0.9115 0.9317; 0.3844 0.1061 0.1256; 0.3665 0.1062 0.3750; 0.3841 0.1068 0.6258; 0.3670 0.1069 0.8748; 0.3163 0.3386 0.1819; 0.4343 0.3398 0.4291; 0.3177 0.3399 0.6812; 0.4345 0.3405 0.9300; 0.3844 0.6048 0.1250; 0.3656 0.6065 0.3758; 0.3835 0.6065 0.6250; 0.3671 0.6051 0.8760; 0.3158 0.8391 0.1812; 0.4331 0.8394 0.4318; 0.3157 0.8399 0.6800; 0.4335 0.8404 0.9307; 0.6336 0.1461 0.1249; 0.6154 0.1451 0.3748; 0.6334 0.1446 0.6262; 0.6175 0.1460 0.8748; 0.5651 0.4098 0.1809; 0.6843 0.4105 0.4313; 0.5666 0.4090 0.6812; 0.6838 0.4100 0.9331; 0.6335 0.6435 0.1254; 0.6160 0.6441 0.3759; 0.6338 0.6439 0.6263; 0.6156 0.6435 0.8765; 0.5658 0.9106 0.1803; 0.6834 0.9108 0.4310; 0.5667 0.9112 0.6821; 0.6843 0.9114 0.9298; 0.8835 0.1054 0.1237; 0.8659 0.1058 0.3751; 0.8832 0.1055 0.6262; 0.8664 0.1053 0.8750; 0.8159 0.3391 0.1792; 0.9339 0.3396 0.4307; 0.8172 0.3393 0.6818; 0.9334 0.3388 0.9301; 0.8839 0.6057 0.1258; 0.8662 0.6057 0.3759; 0.8838 0.6063 0.6262; 0.8661 0.6064 0.8761; 0.8152 0.8392 0.1822; 0.9337 0.8397 0.4315; 0.8159 0.8413 0.6819; 0.9343 0.8407 0.9325"}}, "notes_on_the_results": {"doubts": ["In LDA, the Pbcn phase relaxed to a structure nearer to the tetragonal phase. It ended 0.04 Å rms from the pure tetragonal phase, with 0 atoms over 0.7 Å from its sites, and 4% of the way to the polar phase."]}, "run_times": ["one phase's search with PET-MAD, and its r²SCAN+rVV10 relaxations in our DFT code, 5 runs (96 atoms): 59 to 86 s each on 4 vCPUs (AMD EPYC).", "tighter r²SCAN+rVV10 relaxations of the phases in our DFT code, 5 runs (96 atoms): 70 to 106 s each on 8 vCPUs (Intel Xeon).", "r²SCAN+rVV10 single points in our DFT code, with a search for lower electronic states and Bader charges (96 atoms): 1,064 s on 8 vCPUs (AMD EPYC).", "the phases, bands and saddle relaxed again in r²SCAN, in our DFT code, with steps from PET-MAD (96 atoms): 1,806 s on 4 vCPUs (AMD EPYC).", "tighter r²SCAN relaxations of the phases in our DFT code (96 atoms): 569 s on 8 vCPUs (Intel Xeon).", "r²SCAN single points in our DFT code, with a search for lower electronic states (96 atoms): 462 s on 8 vCPUs (AMD EPYC).", "the phases, bands and saddle relaxed again in PBEsol, in our DFT code, with steps from PET-MAD (96 atoms): 1,098 s on 4 vCPUs (AMD EPYC).", "tighter PBEsol relaxations of the phases in our DFT code (96 atoms): 465 s on 8 vCPUs (Intel Xeon).", "PBEsol single points in our DFT code, with a search for lower electronic states (96 atoms): 111 s on 8 vCPUs (AMD EPYC).", "the phases, bands and saddle relaxed again in LDA, in our DFT code, with steps from PET-MAD (96 atoms): 3,361 s on 4 vCPUs (AMD EPYC).", "tighter LDA relaxations of the phases in our DFT code (96 atoms): 318 s on 8 vCPUs (Intel Xeon).", "LDA single points in our DFT code, with a search for lower electronic states (96 atoms): 87 s on 8 vCPUs (AMD EPYC).", "HSE06 single points in our DFT code, with a search for lower electronic states (96 atoms): 69 s on one H200.", "r²SCAN+rVV10 single points in our DFT code, with a search for lower electronic states (96 atoms): 106 s on 16 vCPUs (AMD EPYC).", "HSE06 single points in our DFT code, with a search for lower electronic states (96 atoms): 75 s on one H100."]}